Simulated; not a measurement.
{"formula": "MnInSn2Se4", "space_group": "P2/m", "property": "band gap", "method": {"name": "HSE06, without phonons or spin–orbit coupling", "program": "dft", "known_error": "In our tests HSE06 left no gap in two magnets that are measured to have one of about 1 eV or more."}, "notes": ["The calculation keeps the crystal's symmetry, so it could miss a gap that needs orbitals or charges to order, or atoms to pair.", "The remaining notes are on the crystal's structure and ground state.", "Without a U, r²SCAN+rVV10 can turn an insulating sulfide or selenide with moments into a metal, as r²SCAN did GaV₄S₈ in our tests, though most such metals had no gap in HSE06 either.", "r²SCAN+rVV10 can give a metal moments that are too large, or that the real one lacks, and can choose the wrong order."], "structure": {"cell": {"a": 7.136, "b": 4.065, "c": 7.159, "beta": 109.15}, "sites": [["Mn", "1a", 0, 0, 0], ["In", "1f", 0, 0.5, 0.5], ["Sn", "1e", 0.5, 0.5, 0], ["Sn", "1g", 0.5, 0, 0.5], ["Se", "2m", 0.2348, 0, 0.7571], ["Se", "2n", 0.2259, 0.5, 0.2295]], "relaxed_in": "r²SCAN+rVV10", "starting_structure": "a calculated one from the Alexandria database"}, "values": {"band_gap_eV": 0.0}, "ground_state": {"method": "r²SCAN+rVV10", "program": "dft", "energy_above_hull_meV_per_atom": 98, "band_gap_eV": 0.0, "band_gap_with_spin_orbit_eV": 0.0, "magnetic_order": "antiferromagnetic"}, "notes_on_the_results": {"notes": ["The valence and conduction bands overlap, by at least 0.54 eV."]}, "run_times": {"this_property": ["HSE06 single point with band energies, 2 runs (16 atoms, 40 k-points, bands at 10 k-points, spin-polarised): 62 to 70 s each on 32 vCPUs (AMD EPYC).", "PBEsol+U single point, 2 runs (16 atoms, 6 k-points, spin-polarised): 9 s each on 4 vCPUs (AMD EPYC).", "PBEsol+U search for the lowest filling of the orbitals (16 atoms, 6 k-points, spin-polarised, light settings): 8 s on 4 vCPUs (AMD EPYC).", "Together these used 72 vCPU-minutes."]}}